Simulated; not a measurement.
{"material": "amorphous SiO₂/largely crystalline HfO₂ with an oxide layer of 75% Sm and 25% Rb", "family": "dipole layers between amorphous silica and largely crystalline hafnia", "design": {"dopant": "Rb", "codopant": "Sm", "share": 75}, "added_cations_1e14_per_cm2": {"Rb": 1.81, "Sm": 5.44}, "method": "Learned potentials made this structure. NEP89 quenched the two films, and PET-MAD relaxed them, and then, with every mass set to 25 u, melted the middle of the stack at 5000 K, held it at 3200 K for 4.5 ps, cooled it to 1400 K in 9 ps and then to 100 K, and relaxed it. r²SCAN in our DFT code at 500 eV (PAW, Γ point, dipole correction) then relaxed it for up to 12 steps, towards 0.12 eV/Å. Atoms tagged 0 stayed where the potentials put them, and those tagged 2 moved as one body. The undoped stacks' and crystalline oxides' values were calculated beforehand in our DFT code, with the same PAW files. A threshold shift is the vacuum step of a blank, which is the same stack with a layer of HfO₂, less this stack's. The learned potential is poor for open 4f shells, so it melted Y in place of Sm, and only the DFT relaxation tells the two apart. There Sm is trivalent, with its 4f electrons held in the core, so their levels are left out of the gap.", "check_against_measurements": "This method missed its check: for six elements, differences between mean shifts were 0.32 V off, where 0.25 was allowed and predicting no change gives 0.44. That supports a large change's direction, and not its size. The other quantities are unchecked. No measured shift was compared for Rb. No measured shift was compared for Sm.", "limits": "There is no silicon channel, gate metal or fixed charge, and the layer was put at the interface by hand. The potentials have no explicit long-range electrostatics. PET-MAD's energies favour large dipoles more than r²SCAN's do, so it probably exaggerates differences between layers. The slab's free faces can set its gap. The melt's height is fixed by an assumed volume for each oxide, which the added thickness mostly repeats.", "note": "This is one small glass. Its step scatters from glass to glass by 0.6 to 1.2 V, depending on the layer, so only the mean of many is a prediction. A state's shares are as our DFT code divides it among the atoms, and another division would give other shares.", "caution": "Some of these results are doubtful; see the notes after them.", "zero_of_the_shifts": "The blank only adds HfO₂ to HfO₂, which should shift nothing, yet its vacuum step lies 0.26 ± 0.05 V from that of the stack with no layer, for an unknown cause. So the zero of these shifts is unsure by about that much, and those from the blank were mostly more negative than the measured ones.", "threshold_shift_of_all_cells_V": {"mean": -0.799, "standard_error": 0.088, "cells": 126, "mean_from_the_stack_with_no_layer": -0.53}, "r2SCAN": {"vacuum_step_hafnia_less_silica_eV": -1.561, "slab_gap_eV": 3.933, "highest_filled_state_shares": {"Si": 0.04, "O": 0.95, "Hf": 0.0, "Sm": 0.01, "Rb": 0.0}, "lowest_empty_state_shares": {"Si": 0.0, "O": 0.39, "Hf": 0.61, "Sm": 0.0, "Rb": 0.0}, "threshold_shift_V": -0.531, "largest_force_left_eV_per_angstrom": 0.063, "dopants": {"Rb": {"effective_coordination_number": 6.09, "oxygen_bond_angstrom": 2.921, "share_of_its_oxygens_on_Si": 0.77, "share_of_its_oxygens_on_Hf": 0.31}, "Sm": {"effective_coordination_number": 5.19, "oxygen_bond_angstrom": 2.313, "share_of_its_oxygens_on_Si": 0.29, "share_of_its_oxygens_on_Hf": 0.75}}, "Si_O_Si_bridges": 43, "oxygens_on_one_Si": 10, "O_O_bonds": 0}, "structure_from_the_learned_potentials": {"cell_angstrom": [10.5, 10.5, 29.0], "elements": "Si O Si Si Si O O O O Si O O Si O O O O O Si O O Si O O Si Si O Si O Si O O O O Si O O Si O Si O O O Si Si O Si Si Si O Si O O O Si O O O O O O O O Si O O O O O Si O O O Hf Hf Hf Hf Hf Hf O Hf O Hf O O O O O Hf Hf O O O O Hf O O O Hf O O O O O Hf O O O O Hf Hf Hf Hf O O O O O O O O Hf O Hf O O O Hf O O O O Hf O O O O Hf O Hf O O Hf O O O O Sm Rb Sm O Sm Rb O O Sm O O Sm Sm O O", "tags": "111101100011101111100011001001100010010001111001001111000110010000110111121221211111212122211222211112121211212212112211112112211122112222221222111111111111111111", "positions_angstrom": [[9.527, 8.512, 11.7], [3.858, 0.623, 17.953], [5.942, 7.767, 11.265], [2.318, 7.325, 9.283], [8.864, 7.868, 6.167], [10.262, 2.152, 11.677], [1.725, 6.104, 10.162], [5.533, 2.681, 6.505], [7.373, 4.471, 5.865], [2.384, 2.802, 8.72], [2.174, 6.428, 12.928], [9.25, 3.935, 10.089], [5.672, 4.896, 11.557], [10.433, 10.126, 8.395], [4.398, 10.079, 10.361], [8.861, 1.17, 9.645], [8.754, 8.279, 10.277], [3.311, 1.754, 9.53], [7.817, 7.518, 9.205], [9.747, 3.645, 5.216], [7.304, 3.575, 8.309], [9.928, 2.061, 5.596], [6.327, 7.942, 9.68], [2.406, 9.206, 19.018], [4.35, 5.27, 8.624], [6.373, 3.944, 7.015], [2.296, 8.648, 10.206], [0.784, 9.171, 7.383], [3.167, 4.187, 8.505], [1.223, 6.149, 11.717], [0.586, 4.612, 11.85], [6.188, 0.344, 5.486], [8.029, 0.079, 7.331], [1.421, 7.861, 8.069], [0.1, 3.482, 10.803], [2.064, 2.247, 7.257], [4.922, 0.519, 7.838], [6.416, 2.071, 11.712], [10.311, 8.581, 6.246], [8.949, 4.845, 5.997], [3.718, 6.763, 8.704], [0.062, 7.283, 11.721], [8.868, 8.398, 13.167], [8.492, 4.55, 8.838], [4.669, 0.863, 9.441], [1.906, 10.106, 6.7], [2.13, 1.106, 6.123], [9.206, 0.982, 11.221], [5.07, 1.144, 6.338], [5.334, 5.141, 7.356], [3.466, 9.075, 11.228], [6.446, 8.942, 12.217], [5.851, 1.648, 10.225], [7.898, 5.924, 9.386], [7.746, 10.481, 5.725], [3.649, 1.097, 5.54], [9.071, 6.394, 5.492], [5.071, 4.96, 10.047], [6.797, 3.681, 11.586], [9.815, 1.931, 7.225], [0.899, 1.515, 5.125], [2.936, 9.514, 12.648], [9.45, 4.824, 7.554], [9.256, 0.728, 8.164], [8.181, 7.773, 7.652], [7.981, 8.925, 5.286], [4.334, 7.694, 11.434], [7.813, 1.238, 11.996], [8.751, 1.072, 5.008], [0.59, 2.534, 16.409], [9.957, 10.095, 11.577], [1.118, 3.057, 9.65], [1.278, 1.413, 15.51], [7.067, 9.222, 23.563], [7.115, 6.586, 19.713], [8.817, 6.638, 22.464], [5.314, 1.386, 22.461], [3.339, 4.789, 19.931], [5.314, 6.635, 22.465], [7.341, 2.628, 17.738], [8.285, 4.292, 16.915], [6.527, 0.184, 17.982], [5.005, 10.088, 16.302], [7.505, 8.43, 19.33], [1.813, 0.017, 23.932], [1.533, 3.958, 19.888], [0.07, 5.229, 21.984], [2.033, 6.518, 20.355], [0.066, 9.224, 23.563], [1.814, 6.636, 22.468], [0.062, 10.478, 21.979], [1.794, 1.328, 20.342], [3.773, 5.874, 15.519], [3.563, 10.473, 21.977], [0.066, 3.972, 23.565], [7.066, 2.499, 22.173], [1.813, 2.822, 23.989], [3.302, 5.964, 18.217], [3.777, 7.781, 19.139], [6.713, 4.516, 15.586], [0.515, 1.702, 17.894], [8.817, 8.073, 23.99], [5.061, 1.81, 16.119], [5.314, 0.014, 23.934], [6.74, 10.138, 19.902], [0.066, 7.755, 22.173], [1.436, 7.526, 15.722], [8.964, 6.404, 20.368], [8.813, 0.015, 23.938], [3.426, 0.253, 19.863], [8.816, 1.387, 22.463], [3.566, 9.222, 23.562], [0.013, 2.338, 19.721], [1.815, 8.076, 23.992], [4.95, 9.209, 20.061], [7.208, 5.81, 17.946], [7.067, 10.472, 21.978], [3.564, 7.748, 22.176], [0.521, 6.49, 17.995], [4.83, 8.251, 17.504], [5.108, 6.441, 20.248], [5.46, 2.113, 18.081], [0.065, 2.506, 22.17], [2.06, 5.798, 16.596], [9.475, 2.691, 16.103], [7.066, 7.749, 22.174], [8.812, 5.264, 23.935], [7.137, 8.901, 14.099], [8.881, 1.3, 20.245], [5.282, 8.384, 14.841], [5.315, 2.822, 23.987], [3.562, 5.221, 21.982], [0.209, 5.593, 19.698], [1.45, 3.904, 16.474], [7.063, 5.223, 21.979], [3.564, 2.499, 22.174], [5.313, 5.264, 23.937], [3.564, 3.971, 23.565], [8.817, 2.823, 23.991], [1.812, 1.388, 22.46], [4.528, 3.61, 18.95], [5.316, 8.073, 23.988], [7.066, 3.97, 23.563], [1.815, 5.265, 23.944], [6.497, 6.316, 11.802], [3.216, 9.805, 15.58], [9.907, 9.715, 16.797], [9.76, 7.525, 16.364], [2.34, 1.571, 12.953], [8.385, 0.776, 16.776], [9.63, 4.012, 18.903], [3.124, 7.908, 14.181], [8.693, 5.292, 13.322], [9.53, 5.434, 15.974], [7.683, 7.563, 15.491], [1.575, 10.232, 16.907], [5.319, 1.248, 20.211], [6.953, 10.464, 15.308], [5.797, 6.604, 16.21], [5.138, 3.428, 14.526], [4.707, 4.663, 12.801], [5.462, 1.916, 12.989]]}, "structure_after_r2SCAN": {"cell_angstrom": [10.5, 10.5, 29.0], "elements": "Si O Si Si Si O O O O Si O O Si O O O O O Si O O Si O O Si Si O Si O Si O O O O Si O O Si O Si O O O Si Si O Si Si Si O Si O O O Si O O O O O O O O Si O O O O O Si O O O Hf Hf Hf Hf Hf Hf O Hf O Hf O O O O O Hf Hf O O O O Hf O O O Hf O O O O O Hf O O O O Hf Hf Hf Hf O O O O O O O O Hf O Hf O O O Hf O O O O Hf O O O O Hf O Hf O O Hf O O O O Sm Rb Sm O Sm Rb O O Sm O O Sm Sm O O", "tags": "111101100011101111100011001001100010010001111001001111000110010000110111121221211111212122211222211112121211212212112211112112211122112222221222111111111111111111", "positions_angstrom": [[9.533, 8.494, 11.675], [3.92, 0.616, 17.921], [5.938, 7.731, 11.256], [2.305, 7.296, 9.266], [8.864, 7.868, 6.167], [10.25, 2.123, 11.674], [1.696, 6.059, 10.105], [5.533, 2.681, 6.505], [7.373, 4.471, 5.865], [2.384, 2.802, 8.72], [2.149, 6.372, 12.855], [9.235, 3.896, 10.076], [5.662, 4.85, 11.525], [10.433, 10.126, 8.395], [4.404, 10.036, 10.273], [8.848, 1.162, 9.644], [8.713, 8.295, 10.276], [3.323, 1.763, 9.536], [7.807, 7.506, 9.198], [9.747, 3.645, 5.216], [7.304, 3.575, 8.309], [9.928, 2.061, 5.596], [6.299, 7.879, 9.666], [2.438, 9.22, 19.064], [4.35, 5.27, 8.624], [6.373, 3.944, 7.015], [2.281, 8.599, 10.211], [0.784, 9.171, 7.383], [3.167, 4.187, 8.505], [1.19, 6.099, 11.656], [0.569, 4.569, 11.821], [6.188, 0.344, 5.486], [8.029, 0.079, 7.331], [1.421, 7.861, 8.069], [0.08, 3.438, 10.783], [2.064, 2.247, 7.257], [4.922, 0.519, 7.838], [6.408, 2.038, 11.724], [10.311, 8.581, 6.246], [8.949, 4.845, 5.997], [3.718, 6.763, 8.704], [0.024, 7.227, 11.643], [8.947, 8.39, 13.178], [8.494, 4.543, 8.834], [4.675, 0.866, 9.427], [1.906, 10.106, 6.7], [2.13, 1.106, 6.123], [9.197, 0.954, 11.216], [5.07, 1.144, 6.338], [5.334, 5.141, 7.356], [3.46, 9.097, 11.174], [6.501, 8.898, 12.181], [5.858, 1.622, 10.229], [7.931, 5.92, 9.405], [7.746, 10.481, 5.725], [3.649, 1.097, 5.54], [9.071, 6.394, 5.492], [5.11, 4.942, 10.008], [6.796, 3.648, 11.587], [9.815, 1.931, 7.225], [0.899, 1.515, 5.125], [2.906, 9.605, 12.559], [9.45, 4.824, 7.554], [9.256, 0.728, 8.164], [8.181, 7.773, 7.652], [7.981, 8.925, 5.286], [4.329, 7.728, 11.486], [7.809, 1.204, 12.004], [8.751, 1.072, 5.008], [0.649, 2.522, 16.328], [9.969, 10.074, 11.548], [1.103, 3.016, 9.637], [1.328, 1.412, 15.416], [7.171, 9.276, 23.51], [7.212, 6.455, 19.717], [8.921, 6.692, 22.411], [5.419, 1.44, 22.409], [3.458, 4.799, 19.885], [5.419, 6.689, 22.412], [7.448, 2.63, 17.795], [8.352, 4.247, 16.863], [6.6, 0.139, 17.999], [5.071, 10.086, 16.259], [7.447, 8.31, 19.271], [1.918, 0.07, 23.88], [1.644, 4.003, 19.852], [0.174, 5.283, 21.932], [2.166, 6.566, 20.281], [0.17, 9.278, 23.511], [1.919, 6.69, 22.416], [0.167, 10.532, 21.927], [1.902, 1.384, 20.29], [3.862, 5.626, 15.438], [3.668, 10.527, 21.925], [0.17, 4.026, 23.513], [7.171, 2.553, 22.121], [1.918, 2.876, 23.936], [3.446, 5.947, 18.141], [3.786, 7.777, 19.149], [6.781, 4.46, 15.56], [0.564, 1.72, 17.82], [8.921, 8.127, 23.938], [5.22, 1.762, 16.149], [5.419, 0.068, 23.881], [6.754, 10.031, 19.889], [0.171, 7.808, 22.121], [1.618, 7.484, 15.674], [9.089, 6.467, 20.324], [8.918, 0.069, 23.885], [3.49, 0.26, 19.826], [8.921, 1.44, 22.41], [3.67, 9.276, 23.509], [0.129, 2.378, 19.663], [1.92, 8.13, 23.939], [4.969, 9.184, 20.062], [7.328, 5.732, 17.944], [7.172, 10.526, 21.925], [3.669, 7.802, 22.123], [0.657, 6.46, 17.927], [4.758, 8.307, 17.478], [5.186, 6.434, 20.202], [5.584, 2.078, 18.104], [0.17, 2.56, 22.118], [2.169, 5.743, 16.548], [9.541, 2.685, 16.011], [7.171, 7.803, 22.122], [8.917, 5.318, 23.882], [7.168, 8.826, 14.071], [9.024, 1.382, 20.231], [5.344, 8.322, 14.831], [5.42, 2.876, 23.935], [3.666, 5.275, 21.929], [0.307, 5.617, 19.644], [1.545, 3.864, 16.419], [7.168, 5.277, 21.927], [3.669, 2.553, 22.122], [5.418, 5.318, 23.885], [3.669, 4.025, 23.512], [8.922, 2.877, 23.938], [1.917, 1.442, 22.407], [4.641, 3.597, 18.938], [5.42, 8.127, 23.936], [7.17, 4.024, 23.51], [1.92, 5.319, 23.892], [6.465, 6.276, 11.811], [3.339, 9.879, 15.442], [10.003, 9.663, 16.811], [9.85, 7.488, 16.219], [2.385, 1.659, 12.846], [8.484, 0.742, 16.74], [9.742, 4.056, 18.863], [3.213, 7.914, 14.038], [8.685, 5.182, 13.291], [9.64, 5.331, 15.916], [7.719, 7.449, 15.403], [1.698, 10.2, 16.885], [5.41, 1.225, 20.18], [7.011, 10.38, 15.271], [5.809, 6.548, 16.274], [5.012, 3.474, 14.578], [4.624, 4.609, 12.692], [5.435, 1.882, 12.978]]}, "notes_on_the_results": {"known_limit": "Where our DFT code holds a lanthanide's 4f shell in the core, it uses pslibrary's PAW files with an added f projector. That projector was set by agreement with VASP, so a repeat in VASP isn't wholly independent. "}, "run_times": ["melt and quench of 2 cells with the learned potential PET-MAD, 64 runs (162 atoms): 2,104 to 6,999 s each on 4 vCPUs (AMD EPYC, Intel Xeon).", "r²SCAN relaxation in our DFT code, 127 runs (162 atoms): 196 to 1,359 s each on 16 vCPUs (AMD EPYC, Intel Xeon).", "HSE06 single point in our DFT code, 4 runs (162 atoms): 490 to 1,117 s each on 16 vCPUs (AMD EPYC, Intel Xeon)."]}